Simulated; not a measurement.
{"material": "amorphous SiO₂/largely crystalline HfO₂ with an oxide layer of 75% Ho and 25% Ba", "family": "dipole layers between amorphous silica and largely crystalline hafnia", "design": {"dopant": "Ba", "codopant": "Ho", "share": 75}, "added_cations_1e14_per_cm2": {"Ba": 1.81, "Ho": 5.44}, "method": "Learned potentials made this structure. NEP89 quenched the two films, and PET-MAD relaxed them, and then, with every mass set to 25 u, melted the middle of the stack at 5000 K, held it at 3200 K for 4.5 ps, cooled it to 1400 K in 9 ps and then to 100 K, and relaxed it. r²SCAN in our DFT code at 500 eV (PAW, Γ point, dipole correction) then relaxed it for up to 12 steps, towards 0.12 eV/Å. Atoms tagged 0 stayed where the potentials put them, and those tagged 2 moved as one body. The undoped stacks' and crystalline oxides' values were calculated beforehand in our DFT code, with the same PAW files. A threshold shift is the vacuum step of a blank, which is the same stack with a layer of HfO₂, less this stack's. The learned potential is poor for open 4f shells, so it melted Y in place of Ho, and only the DFT relaxation tells the two apart. There Ho is trivalent, with its 4f electrons held in the core, so their levels are left out of the gap.", "check_against_measurements": "This method missed its check: for six elements, differences between mean shifts were 0.32 V off, where 0.25 was allowed and predicting no change gives 0.44. That supports a large change's direction, and not its size. The other quantities are unchecked. No measured shift was compared for Ba. No measured shift was compared for Ho.", "limits": "There is no silicon channel, gate metal or fixed charge, and the layer was put at the interface by hand. The potentials have no explicit long-range electrostatics. PET-MAD's energies favour large dipoles more than r²SCAN's do, so it probably exaggerates differences between layers. The slab's free faces can set its gap. The melt's height is fixed by an assumed volume for each oxide, which the added thickness mostly repeats.", "note": "This is one small glass. Its step scatters from glass to glass by 0.6 to 1.2 V, depending on the layer, so only the mean of many is a prediction. A state's shares are as our DFT code divides it among the atoms, and another division would give other shares.", "caution": "Some of these results are doubtful; see the notes after them.", "zero_of_the_shifts": "The blank only adds HfO₂ to HfO₂, which should shift nothing, yet its vacuum step lies 0.26 ± 0.05 V from that of the stack with no layer, for an unknown cause. So the zero of these shifts is unsure by about that much, and those from the blank were mostly more negative than the measured ones.", "threshold_shift_of_all_cells_V": {"mean": -0.553, "standard_error": 0.078, "cells": 128, "mean_from_the_stack_with_no_layer": -0.289}, "r2SCAN": {"vacuum_step_hafnia_less_silica_eV": -2.073, "slab_gap_eV": 3.858, "highest_filled_state_shares": {"O": 0.95, "Si": 0.04, "Hf": 0.0, "Ba": 0.0, "Ho": 0.01}, "lowest_empty_state_shares": {"O": 0.39, "Si": 0.0, "Hf": 0.61, "Ba": 0.0, "Ho": 0.0}, "threshold_shift_V": 0.212, "largest_force_left_eV_per_angstrom": 0.102, "dopants": {"Ba": {"effective_coordination_number": 5.26, "oxygen_bond_angstrom": 2.67, "share_of_its_oxygens_on_Si": 0.36, "share_of_its_oxygens_on_Hf": 0.73}, "Ho": {"effective_coordination_number": 4.64, "oxygen_bond_angstrom": 2.202, "share_of_its_oxygens_on_Si": 0.62, "share_of_its_oxygens_on_Hf": 0.33}}, "Si_O_Si_bridges": 41, "oxygens_on_one_Si": 14, "O_O_bonds": 0}, "structure_from_the_learned_potentials": {"cell_angstrom": [10.5, 10.5, 29.0], "elements": "O O O O Si O Si O O O O O Si O O Si Si Si O Si Si O O O Si O Si O O Si O O O Si O O O O O Si Si O O Si O O O O O Si Si O O O O O O Si Si O Si O O O Si Si O O Si O O Si O Hf Hf O O O O O O O O O O O O Hf O O Hf Hf O O O Hf Hf O O Hf O Hf Hf O Hf Hf Hf Hf O O Hf O Hf O O O O O O O O O O Hf O O O O Hf Hf Hf Hf O O O O Hf O Hf O O Hf O O O Ba O O O Ho O O Ho O O Ho Ba Ho O Ho O O Ho", "tags": "0100111100100001010001101111000100100000111011001000101111110001101011012121122222111221122212221112111211211122221211112111212221121222222121111111111111111111111", "positions_angstrom": [[7.958, 3.794, 7.468], [6.232, 8.669, 9.881], [5.118, 6.359, 5.168], [9.864, 5.05, 5.917], [2.91, 9.681, 9.385], [0.713, 2.835, 9.603], [8.407, 7.569, 13.125], [5.354, 9.998, 12.063], [9.252, 0.925, 7.619], [0.346, 1.408, 5.486], [3.792, 4.929, 12.183], [6.62, 9.999, 7.482], [1.799, 3.466, 8.43], [5.679, 4.941, 7.257], [5.818, 0.955, 5.309], [1.017, 1.327, 10.192], [1.825, 1.175, 6.164], [5.947, 8.589, 11.475], [1.164, 7.209, 6.375], [4.845, 2.131, 5.86], [5.746, 4.946, 5.624], [6.499, 3.398, 9.543], [7.048, 2.311, 11.928], [1.703, 10.051, 6.17], [1.926, 1.059, 13.212], [4.995, 7.325, 11.805], [9.128, 5.402, 11.313], [0.23, 5.349, 11.56], [5.318, 7.782, 7.498], [0.31, 5.913, 6.949], [3.46, 8.271, 5.823], [9.926, 8.033, 13.084], [8.858, 8.914, 8.648], [5.643, 9.071, 8.431], [2.302, 0.686, 9.526], [2.117, 8.838, 8.248], [7.311, 4.863, 5.159], [4.976, 3.59, 5.108], [1.847, 2.175, 7.452], [2.095, 8.552, 6.65], [9.557, 7.518, 9.27], [1.51, 1.783, 11.738], [8.013, 1.197, 9.793], [9.296, 1.217, 5.99], [10.305, 0.283, 10.032], [2.95, 3.921, 9.427], [4.357, 10.012, 8.749], [9.771, 6.56, 7.974], [8.636, 6.521, 10.224], [6.4, 3.652, 7.941], [5.002, 7.804, 5.898], [8.697, 2.614, 5.414], [0.344, 7.883, 10.095], [8.28, 0.032, 5.44], [8.708, 3.869, 10.832], [7.366, 3.514, 14.212], [2.926, 8.994, 10.801], [9.019, 0.098, 8.996], [5.007, 0.151, 13.5], [2.679, 7.075, 13.272], [6.719, 10.214, 5.845], [3.318, 1.574, 5.586], [5.481, 2.404, 7.37], [5.962, 1.431, 13.898], [7.456, 2.051, 13.518], [8.514, 4.124, 5.972], [7.974, 7.885, 14.703], [6.064, 8.851, 5.22], [7.645, 2.666, 10.453], [7.386, 8.404, 12.193], [1.253, 4.799, 7.681], [4.084, 6.449, 12.828], [6.246, 2.329, 22.069], [8.839, 9.159, 19.547], [7.71, 2.326, 23.461], [1.721, 5.471, 19.144], [7.698, 0.299, 19.584], [0.992, 5.829, 22.072], [0.993, 9.333, 22.068], [0.995, 2.332, 22.078], [8.968, 9.342, 21.871], [3.757, 7.583, 23.827], [0.057, 9.253, 18.217], [9.907, 2.127, 18.05], [4.999, 6.04, 14.119], [6.563, 4.074, 23.891], [3.72, 9.343, 21.872], [0.863, 0.68, 18.512], [7.122, 2.622, 18.757], [3.755, 4.081, 23.838], [5.133, 7.577, 22.362], [7.715, 5.826, 23.46], [5.831, 7.309, 16.478], [1.318, 7.582, 23.88], [8.971, 2.33, 21.879], [5.127, 0.579, 22.361], [6.208, 0.892, 18.266], [4.972, 0.692, 20.233], [7.632, 7.64, 20.091], [10.377, 0.582, 22.363], [2.548, 0.266, 19.49], [6.22, 7.325, 18.518], [3.937, 9.347, 19.776], [6.568, 7.577, 23.887], [3.542, 5.884, 19.792], [6.711, 8.969, 15.904], [7.715, 9.331, 23.457], [3.611, 2.237, 19.7], [10.149, 0.569, 20.204], [4.417, 1.884, 17.884], [2.465, 5.829, 23.457], [6.242, 9.328, 22.072], [2.464, 2.33, 23.466], [9.002, 4.081, 23.834], [4.508, 6.044, 18.12], [1.311, 0.579, 23.89], [4.358, 3.816, 15.379], [1.832, 2.61, 18.814], [5.272, 9.363, 18.287], [4.4, 4.045, 20.18], [9.002, 0.578, 23.836], [2.562, 7.876, 19.59], [10.01, 3.961, 16.215], [8.818, 5.938, 19.74], [6.56, 0.579, 23.886], [5.198, 9.572, 14.671], [3.753, 0.582, 23.834], [1.314, 4.083, 23.892], [10.38, 7.582, 22.359], [8.737, 2.175, 19.722], [1.019, 7.358, 18.447], [10.379, 4.078, 22.366], [9.748, 4.051, 20.017], [8.97, 5.832, 21.875], [9.007, 7.583, 23.828], [3.722, 5.827, 21.875], [2.464, 9.334, 23.456], [3.72, 2.334, 21.88], [5.127, 4.075, 22.366], [9.981, 5.989, 18.034], [6.244, 5.825, 22.075], [0.549, 4.124, 17.955], [7.294, 5.616, 18.541], [10.185, 7.532, 20.194], [1.296, 10.108, 13.292], [7.894, 5.371, 15.965], [3.572, 0.986, 13.431], [7.85, 8.52, 17.729], [2.142, 4.299, 16.742], [1.942, 4.122, 11.304], [1.209, 0.8, 16.533], [1.924, 7.318, 16.696], [10.067, 2.009, 15.521], [1.478, 2.201, 14.282], [8.354, 5.949, 12.713], [1.294, 8.2, 11.931], [0.361, 8.851, 15.343], [3.691, 5.951, 16.09], [8.742, 1.239, 13.956], [5.28, 3.878, 13.551], [7.009, 0.368, 16.57], [4.962, 7.505, 20.253], [2.994, 2.432, 16.197]]}, "structure_after_r2SCAN": {"cell_angstrom": [10.5, 10.5, 29.0], "elements": "O O O O Si O Si O O O O O Si O O Si Si Si O Si Si O O O Si O Si O O Si O O O Si O O O O O Si Si O O Si O O O O O Si Si O O O O O O Si Si O Si O O O Si Si O O Si O O Si O Hf Hf O O O O O O O O O O O O Hf O O Hf Hf O O O Hf Hf O O Hf O Hf Hf O Hf Hf Hf Hf O O Hf O Hf O O O O O O O O O O Hf O O O O Hf Hf Hf Hf O O O O Hf O Hf O O Hf O O O Ba O O O Ho O O Ho O O Ho Ba Ho O Ho O O Ho", "tags": "0100111100100001010001101111000100100000111011001000101111110001101011012121122222111221122212221112111211211122221211112111212221121222222121111111111111111111111", "positions_angstrom": [[7.958, 3.794, 7.468], [6.199, 8.547, 9.86], [5.118, 6.359, 5.168], [9.864, 5.05, 5.917], [2.931, 9.609, 9.405], [0.739, 2.786, 9.614], [8.406, 7.374, 13.104], [5.287, 9.708, 12.056], [9.252, 0.925, 7.619], [0.346, 1.408, 5.486], [3.824, 4.629, 12.072], [6.62, 9.999, 7.482], [1.799, 3.466, 8.43], [5.679, 4.941, 7.257], [5.818, 0.955, 5.309], [1.014, 1.266, 10.19], [1.825, 1.175, 6.164], [5.95, 8.345, 11.451], [1.164, 7.209, 6.375], [4.845, 2.131, 5.86], [5.746, 4.946, 5.624], [6.482, 3.382, 9.54], [6.951, 2.206, 11.89], [1.703, 10.051, 6.17], [1.91, 0.789, 13.126], [5.064, 7.036, 11.823], [9.126, 5.302, 11.242], [0.241, 5.312, 11.456], [5.318, 7.782, 7.498], [0.31, 5.913, 6.949], [3.46, 8.271, 5.823], [9.939, 7.812, 13.118], [8.858, 8.914, 8.648], [5.643, 9.071, 8.431], [2.314, 0.608, 9.587], [2.117, 8.838, 8.248], [7.311, 4.863, 5.159], [4.976, 3.59, 5.108], [1.847, 2.175, 7.452], [2.095, 8.552, 6.65], [9.508, 7.498, 9.257], [1.503, 1.688, 11.754], [7.964, 1.14, 9.768], [9.296, 1.217, 5.99], [10.276, 0.274, 10.02], [2.94, 3.918, 9.433], [4.357, 10.012, 8.749], [9.771, 6.56, 7.974], [8.618, 6.448, 10.188], [6.4, 3.652, 7.941], [5.002, 7.804, 5.898], [8.697, 2.614, 5.414], [0.289, 7.898, 10.059], [8.28, 0.032, 5.44], [8.708, 3.756, 10.815], [7.231, 3.198, 14.208], [2.945, 8.8, 10.755], [9.002, 0.081, 8.981], [4.957, -0.17, 13.498], [2.68, 6.743, 13.165], [6.719, 10.214, 5.845], [3.318, 1.574, 5.586], [5.481, 2.404, 7.37], [5.987, 1.049, 13.843], [7.413, 1.786, 13.439], [8.514, 4.124, 5.972], [7.84, 7.552, 14.648], [6.064, 8.851, 5.22], [7.596, 2.598, 10.435], [7.413, 8.224, 12.145], [1.253, 4.799, 7.681], [4.112, 6.117, 12.778], [5.98, 1.533, 21.985], [8.641, 8.402, 19.424], [7.445, 1.53, 23.377], [1.517, 4.738, 19.124], [7.493, -0.465, 19.502], [0.727, 5.033, 21.988], [0.727, 8.537, 21.984], [0.73, 1.536, 21.994], [8.703, 8.546, 21.787], [3.491, 6.787, 23.743], [-0.101, 8.495, 18.072], [9.689, 1.352, 17.927], [4.94, 5.583, 14.077], [6.297, 3.278, 23.807], [3.454, 8.547, 21.788], [0.671, -0.061, 18.418], [6.888, 1.9, 18.814], [3.489, 3.285, 23.754], [4.867, 6.781, 22.278], [7.45, 5.03, 23.376], [5.595, 6.684, 16.387], [1.052, 6.786, 23.796], [8.705, 1.534, 21.795], [4.861, -0.217, 22.277], [5.984, 0.203, 18.252], [4.742, -0.076, 20.165], [7.435, 6.877, 19.982], [10.111, -0.214, 22.279], [2.365, -0.531, 19.335], [6.035, 6.568, 18.419], [3.749, 8.577, 19.688], [6.302, 6.781, 23.803], [3.36, 5.112, 19.701], [6.487, 8.397, 15.888], [7.45, 8.535, 23.373], [3.365, 1.473, 19.633], [9.939, -0.238, 20.108], [4.19, 1.18, 17.821], [2.199, 5.033, 23.373], [5.977, 8.532, 21.988], [2.198, 1.534, 23.382], [8.737, 3.285, 23.75], [4.389, 5.246, 18.059], [1.045, -0.217, 23.806], [4.186, 3.289, 15.222], [1.522, 1.846, 18.967], [5.077, 8.645, 18.198], [4.18, 3.265, 20.114], [8.736, -0.218, 23.752], [2.384, 7.108, 19.492], [9.934, 3.288, 16.166], [8.625, 5.173, 19.635], [6.294, -0.217, 23.802], [5.006, 9.222, 14.661], [3.487, -0.214, 23.75], [1.049, 3.287, 23.808], [10.114, 6.786, 22.275], [8.55, 1.4, 19.634], [0.839, 6.615, 18.36], [10.113, 3.282, 22.282], [9.533, 3.281, 19.95], [8.704, 5.036, 21.791], [8.741, 6.787, 23.744], [3.457, 5.031, 21.791], [2.198, 8.538, 23.372], [3.454, 1.538, 21.796], [4.862, 3.279, 22.282], [9.827, 5.239, 17.963], [5.978, 5.029, 21.991], [0.424, 3.372, 17.937], [7.162, 4.905, 18.354], [9.976, 6.774, 20.099], [1.362, 9.811, 13.074], [8.028, 4.989, 15.809], [3.56, 0.763, 13.43], [7.646, 7.815, 17.639], [2.077, 3.499, 16.826], [1.917, 4.017, 11.283], [1.154, 0.157, 16.472], [1.845, 6.522, 16.652], [9.985, 1.374, 15.469], [1.375, 1.734, 14.321], [8.368, 5.762, 12.661], [1.307, 7.931, 11.834], [0.84, 8.331, 15.207], [3.662, 5.288, 16.044], [8.73, 0.992, 13.768], [5.182, 3.463, 13.444], [6.842, -0.246, 16.566], [4.768, 6.729, 20.163], [2.958, 1.786, 16.034]]}, "notes_on_the_results": {"known_limit": "Where our DFT code holds a lanthanide's 4f shell in the core, it uses pslibrary's PAW files with an added f projector. That projector was set by agreement with VASP, so a repeat in VASP isn't wholly independent. "}, "run_times": ["melt and quench of 2 cells with the learned potential PET-MAD, 64 runs (163 atoms): 2,783 to 5,676 s each on 4 vCPUs (AMD EPYC, Intel Xeon).", "r²SCAN relaxation in our DFT code, 128 runs (163 atoms): 131 to 1,271 s each on 16 vCPUs (AMD EPYC, Intel Xeon).", "HSE06 single point in our DFT code, 4 runs (163 atoms): 660 to 1,453 s each on 16 vCPUs (Intel Xeon)."]}